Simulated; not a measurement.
{"formula": "Mg2AuInS4", "space_group": "I-42m", "property": "infrared spectrum", "method": {"name": "r²SCAN, from the harmonic vibrations at Γ and the Born charges", "program": "dft", "known_error": "In our tests of r²SCAN on 200 measured infrared and Raman lines of 41 crystals, half of the frequencies were within 1.6% and nine in ten within 7%, soft ones worst, but no intensity was compared with a measurement."}, "notes": ["By symmetry, the optical modes are 2A1 + 2B1, seen in Raman spectra alone; 4B2 + 6E, seen in both Raman and infrared spectra; and A2, seen in neither.", "Only a few kinds of bond are examined in naming a mode's motion, so it may also stretch others.", "The lines are at their harmonic, transverse frequencies, and a negative one is imaginary. Stability away from Γ wasn't calculated. Intensities are areas, averaged over directions and for a mole of the formula as it's written. A relative one has the largest as 100, and is null where symmetry forbids the line. Brackets give the direction of the field that is absorbed. Only the main shares of the kinetic energy are given.", "The values leave out spin–orbit coupling.", "The remaining notes are on the crystal's structure and ground state.", "The gap in r²SCAN is typically 20 to 30% too narrow, by our tests.", "With spin–orbit coupling a gap in r²SCAN is usually too narrow, so it needn't be nearer the real one than the gap without."], "caution": "Some of these results are doubtful; see the notes after them.", "structure": {"cell": {"a": 5.773, "c": 11.212}, "sites": [["Mg", "4d", 0, 0.5, 0.25], ["Au", "2a", 0, 0, 0], ["In", "2b", 0, 0, 0.5], ["S", "8i", 0.2454, 0.2454, 0.3708]], "relaxed_in": "r²SCAN", "starting_structure": "a calculated one from the Alexandria database"}, "values": {"infrared_active_lines": 10, "strongest_line_cm-1": 348, "its_intensity_km_per_mol": 749, "total_intensity_km_per_mol": 2678, "highest_polar_longitudinal_frequency_cm-1": 389, "lines": [{"frequency_cm-1": -19, "symmetry": "E (⊥ c)", "relative_intensity": 2, "raman_active": true, "kinetic_energy": "Au 53%, S 23%, Mg 15%"}, {"frequency_cm-1": -19, "symmetry": "B2 (∥ c)", "relative_intensity": 0, "raman_active": true, "kinetic_energy": "Au 57%, In 27%"}, {"frequency_cm-1": 107, "symmetry": "E (⊥ c)", "relative_intensity": 0, "raman_active": true, "kinetic_energy": "In 48%, S 28%, Mg 23%"}, {"frequency_cm-1": 136, "symmetry": "B1", "relative_intensity": null, "raman_active": true, "kinetic_energy": "Mg 59%, S 41%"}, {"frequency_cm-1": 164, "symmetry": "B2 (∥ c)", "relative_intensity": 16, "raman_active": true, "kinetic_energy": "S 57%, In 33%"}, {"frequency_cm-1": 189, "symmetry": "E (⊥ c)", "relative_intensity": 18, "raman_active": true, "kinetic_energy": "S 73%, Mg 22%"}, {"frequency_cm-1": 262, "symmetry": "A1", "relative_intensity": null, "raman_active": true, "kinetic_energy": "S 100%"}, {"frequency_cm-1": 272, "symmetry": "A2", "relative_intensity": null, "raman_active": false, "kinetic_energy": "S 100%", "motion": "stretches Mg–S"}, {"frequency_cm-1": 281, "symmetry": "E (⊥ c)", "relative_intensity": 93, "raman_active": true, "kinetic_energy": "S 52%, Mg 30%, In 18%", "motion": "stretches In–S"}, {"frequency_cm-1": 299, "symmetry": "B2 (∥ c)", "relative_intensity": 24, "raman_active": true, "kinetic_energy": "Mg 48%, S 41%"}, {"frequency_cm-1": 313, "symmetry": "A1", "relative_intensity": null, "raman_active": true, "kinetic_energy": "S 100%", "motion": "stretches In–S"}, {"frequency_cm-1": 333, "symmetry": "B2 (∥ c)", "relative_intensity": 84, "raman_active": true, "kinetic_energy": "S 64%, Mg 31%", "motion": "stretches In–S and Mg–S"}, {"frequency_cm-1": 333, "symmetry": "E (⊥ c)", "relative_intensity": 21, "raman_active": true, "kinetic_energy": "Mg 49%, S 49%", "motion": "stretches Mg–S"}, {"frequency_cm-1": 338, "symmetry": "B1", "relative_intensity": null, "raman_active": true, "kinetic_energy": "S 59%, Mg 41%", "motion": "stretches Mg–S"}, {"frequency_cm-1": 348, "symmetry": "E (⊥ c)", "relative_intensity": 100, "raman_active": true, "kinetic_energy": "Mg 51%, S 49%", "motion": "stretches Mg–S"}]}, "ground_state": {"method": "r²SCAN", "program": "dft", "energy_above_hull_meV_per_atom": 90, "magnetic_order": "none"}, "notes_on_the_results": {"notes": ["The second strongest line, at 281 cm⁻¹, is 93% as strong as the strongest, so a small error could make them change places.", "The Born charges, as means over directions and each element's atoms, are 1.98 for Mg, 1.23 for Au, 2.82 for In and −2.00 for S.", "The lowest vibration at Γ, at 19i cm⁻¹, is too near zero to tell whether the crystal would distort."]}, "run_times": {"this_property": ["r²SCAN DFPT Γ-point phonons, permittivity and Born charges with their ground state (8 atoms, 75 k-points, 7×7×7 k-mesh for the density and further k-points of its own for the field's response): 48 s on 16 vCPUs (Intel Xeon).", "r²SCAN DFPT Γ-point phonons with their ground state (8 atoms, 392 k-points): 88 s on 16 vCPUs (Intel Xeon).", "Together these used 36 vCPU-minutes."]}}